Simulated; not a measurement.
{"material": "amorphous SiO₂/largely crystalline HfO₂ with an oxide layer of 50% Ge and 50% Rb, at 3.6×10¹⁴ cations/cm²", "family": "thinner and thicker dipole layers between amorphous silica and largely crystalline hafnia", "design": {"dopant": "Rb", "codopant": "Ge", "share": 50, "cations": 4}, "added_cations_1e14_per_cm2": {"Ge": 1.81, "Rb": 1.81}, "method": "Learned potentials made this structure. NEP89 quenched the two films, and PET-MAD relaxed them, and then, with every mass set to 25 u, melted the middle of the stack at 5000 K, held it at 3200 K for 4.5 ps, cooled it to 1400 K in 9 ps and then to 100 K, and relaxed it. r²SCAN at 500 eV (PAW, Γ point, dipole correction) then relaxed it for up to 12 steps, towards 0.12 eV/Å. Atoms tagged 0 stayed where the potentials put them, and those tagged 2 moved as one body. The undoped stacks' and crystalline oxides' values were calculated beforehand in the DFT code, with the same PAW files. A threshold shift is the vacuum step of a blank, which is the same stack with a layer of HfO₂, less this stack's. The blank's layer has as many cations as this one. What HSE06 adds to the blank is taken from a blank with eight. No cell was tested for whether bonds still join the silica to the hafnia.", "check_against_measurements": "At this dose the method failed its check. With La, Al and Y, mean shifts from the blank were 0.165 V off, where predicting no shift gives 0.166, though the three came out in the measured order. From the stack with no layer, which wasn't the check's zero, they were 0.05 V off. The measured values were interpolated or scaled from other doses, and the other elements and quantities are unchecked at this one. No measured shift was compared for Ge. No measured shift was compared for Rb.", "limits": "There is no silicon channel, gate metal or fixed charge, and the layer was put at the interface by hand. The potentials have no explicit long-range electrostatics. PET-MAD's energies favour large dipoles more than r²SCAN's do, so it probably exaggerates differences between layers. The slab's free faces can set its gap. The melt's height is fixed by an assumed volume for each oxide, which the added thickness mostly repeats.", "note": "This is one small glass. Its step scatters from glass to glass by 0.6 to 1.2 V, depending on the layer, so only the mean of many is a prediction. A state's shares are as the DFT code divides it among the atoms, and another division would give other shares.", "zero_of_the_shifts": "The blank only adds HfO₂ to HfO₂, which should shift nothing, yet its vacuum step lies 0.21 ± 0.05 V from that of the stack with no layer, for an unknown cause. So the zero of these shifts is unsure by about that much, and those from the blank were mostly more negative than the measured ones.", "threshold_shift_of_all_cells_V": {"mean": -0.811, "standard_error": 0.086, "cells": 125, "mean_from_the_stack_with_no_layer": -0.596}, "r2SCAN": {"vacuum_step_hafnia_less_silica_eV": -0.73, "slab_gap_eV": 4.311, "highest_filled_state_shares": {"O": 0.95, "Si": 0.02, "Hf": 0.03, "Ge": 0.01, "Rb": 0.0}, "lowest_empty_state_shares": {"O": 0.46, "Si": 0.01, "Hf": 0.48, "Ge": 0.05, "Rb": 0.01}, "threshold_shift_V": -0.684, "largest_force_left_eV_per_angstrom": 0.078, "dopants": {"Ge": {"effective_coordination_number": 3.96, "oxygen_bond_angstrom": 1.77, "share_of_its_oxygens_on_Si": 0.12, "share_of_its_oxygens_on_Hf": 0.88}, "Rb": {"effective_coordination_number": 6.19, "oxygen_bond_angstrom": 3.083, "share_of_its_oxygens_on_Si": 0.5, "share_of_its_oxygens_on_Hf": 0.71}}, "Si_O_Si_bridges": 44, "oxygens_on_one_Si": 8, "O_O_bonds": 0}, "structure_from_the_learned_potentials": {"cell_angstrom": [10.5, 10.5, 28.0], "elements": "O O O O O Si Si Si Si O Si Si O O O O O O O O Si Si O O Si Si O O O O Si O O Si Si O O Si O O Si Si Si Si O Si O O O O O O Si Si O O O Si O O O O O Si O O O O O Si O O Hf O Hf Hf Hf Hf O O O O O O O O O O O Hf O O O O O O O O O O O O O O Hf Hf Hf O O O O O Hf Hf Hf O O O O O Hf Hf Hf Hf Hf Hf O Hf O Hf Hf O O O O O Hf Hf O O Hf O O O Ge O O Rb O Ge O O Rb", "tags": "011010011110010011100101011000111100001111111011100001110000000000111001221111211121211221222121121212211212212121211212122122221122111121222112111111111", "positions_angstrom": [[1.5, 6.109, 8.645], [9.816, 9.693, 11.999], [8.143, 8.424, 10.387], [9.453, 1.032, 5.318], [0.729, 6.947, 12.267], [4.208, 8.184, 6.324], [9.647, 2.476, 6.113], [9.921, 6.154, 11.796], [1.99, 7.737, 12.899], [4.054, 9.257, 10.78], [7.545, 4.224, 9.656], [3.072, 6.487, 8.512], [7.533, 4.379, 8.015], [9.926, 4.675, 12.424], [8.498, 3.562, 5.7], [2.8, 2.696, 7.638], [2.141, 1.312, 9.89], [1.046, 3.386, 10.904], [5.916, 7.48, 11.528], [9.347, 2.106, 7.676], [7.524, 4.675, 6.428], [10.019, 3.325, 11.521], [7.769, 8.031, 7.757], [3.827, 2.982, 10.911], [6.704, 9.218, 7.787], [0.192, 7.026, 9.015], [8.474, 6.795, 12.254], [3.265, 4.152, 5.553], [8.193, 6.123, 6.044], [9.105, 8.671, 5.517], [2.322, 2.384, 11.104], [5.804, 0.729, 14.788], [9.244, 0.301, 9.789], [5.37, 2.467, 11.208], [9.963, 10.041, 5.83], [0.976, 9.902, 5.31], [5.645, 8.907, 6.602], [2.952, 1.328, 8.502], [5.635, 0.864, 10.973], [2.176, 1.657, 12.517], [7.417, 7.112, 11.018], [4.337, 7.68, 11.111], [9.496, 9.335, 10.479], [6.094, 2.231, 14.279], [9.948, 6.116, 10.151], [2.338, 2.895, 6.081], [5.622, 2.675, 12.769], [3.817, 6.711, 9.933], [7.288, 5.757, 10.153], [3.351, 7.867, 7.677], [0.69, 3.065, 5.949], [9.98, 10.101, 7.452], [4.397, 5.188, 6.192], [5.006, 10.286, 9.948], [5.937, 9.202, 9.202], [5.399, 3.351, 15.232], [5.934, 4.643, 5.988], [2.359, 10.478, 5.926], [3.961, 5.355, 7.76], [3.424, 9.337, 5.504], [2.252, 0.192, 7.558], [2.692, 1.472, 5.331], [4.458, 0.77, 8.766], [8.807, 7.499, 6.65], [10.143, 7.243, 7.514], [4.354, 6.725, 5.577], [0.213, 8.498, 9.737], [8.873, 3.502, 10.343], [6.304, 3.323, 10.193], [9.003, 0.622, 8.234], [7.481, 0.161, 7.804], [1.932, 7.414, 14.474], [3.995, 5.03, 22.261], [5.145, 3.279, 22.686], [8.112, 8.561, 18.384], [5.765, 3.322, 17.183], [2.661, 8.535, 18.641], [0.039, 10.211, 17.064], [10.395, 3.289, 22.69], [1.475, 10.264, 18.984], [6.977, 5.147, 16.994], [6.974, 3.254, 18.983], [2.703, 3.287, 22.636], [10.499, 3.513, 15.487], [5.465, 5.03, 20.872], [9.219, 1.274, 16.692], [0.125, 0.315, 14.73], [5.464, 8.532, 20.869], [10.391, 10.288, 22.684], [5.332, 10.462, 16.726], [7.949, 10.286, 22.635], [7.991, 8.536, 20.678], [5.466, 1.534, 20.867], [4.25, 1.934, 17.391], [2.7, 10.284, 22.632], [3.434, 7.198, 12.37], [1.669, 4.757, 16.985], [2.744, 1.539, 20.677], [1.904, 3.296, 19.06], [2.742, 8.538, 20.672], [1.263, 1.694, 17.165], [5.142, 10.282, 22.682], [5.14, 6.78, 22.684], [9.939, 2.07, 12.58], [8.288, 5.166, 18.58], [1.33, 10.289, 21.159], [2.74, 1.4, 18.541], [7.993, 5.035, 20.68], [10.391, 6.785, 22.686], [6.366, 8.571, 16.996], [7.948, 6.789, 22.635], [9.21, 6.838, 18.449], [6.583, 3.283, 21.16], [8.092, 1.385, 18.519], [1.333, 3.289, 21.161], [6.853, 10.311, 18.996], [6.756, 6.799, 19.043], [7.995, 1.538, 20.679], [9.388, 10.258, 18.746], [7.952, 3.286, 22.636], [2.721, 5.237, 18.586], [3.992, 8.532, 22.258], [9.243, 8.535, 22.263], [9.46, 2.049, 14.837], [6.579, 6.782, 21.16], [9.246, 5.035, 22.264], [2.698, 6.787, 22.628], [3.998, 1.532, 22.26], [4.011, 7.057, 18.606], [0.737, 0.301, 12.871], [6.581, 10.284, 21.16], [0.214, 8.538, 20.873], [4.513, 4.739, 17.829], [6.728, 1.497, 17.064], [3.951, 10.08, 18.237], [9.618, 3.601, 18.184], [9.246, 1.538, 22.264], [5.536, 6.641, 17.37], [0.216, 1.541, 20.873], [2.744, 5.032, 20.675], [1.328, 6.786, 21.156], [1.756, 8.742, 16.802], [3.979, 9.61, 15.444], [0.214, 5.036, 20.871], [0.58, 3.396, 17.184], [7.687, 2.525, 14.303], [1.533, 6.82, 19.078], [2.895, 4.497, 14.425], [1.958, 9.303, 12.675], [3.011, 8.203, 15.606], [9.178, 8.888, 16.66], [4.124, 6.893, 15.927], [7.725, 8.76, 14.317]]}, "structure_after_r2SCAN": {"cell_angstrom": [10.5, 10.5, 28.0], "elements": "O O O O O Si Si Si Si O Si Si O O O O O O O O Si Si O O Si Si O O O O Si O O Si Si O O Si O O Si Si Si Si O Si O O O O O O Si Si O O O Si O O O O O Si O O O O O Si O O Hf O Hf Hf Hf Hf O O O O O O O O O O O Hf O O O O O O O O O O O O O O Hf Hf Hf O O O O O Hf Hf Hf O O O O O Hf Hf Hf Hf Hf Hf O Hf O Hf Hf O O O O O Hf Hf O O Hf O O O Ge O O Rb O Ge O O Rb", "tags": "011010011110010011100101011000111100001111111011100001110000000000111001221111211121211221222121121212211212212121211212122122221122111121222112111111111", "positions_angstrom": [[1.5, 6.109, 8.645], [9.751, 9.777, 12.035], [8.127, 8.459, 10.41], [9.453, 1.032, 5.318], [0.686, 7.072, 12.355], [4.208, 8.184, 6.324], [9.647, 2.476, 6.113], [9.919, 6.243, 11.831], [1.93, 7.981, 12.878], [4.063, 9.295, 10.777], [7.498, 4.288, 9.648], [3.072, 6.487, 8.512], [7.533, 4.379, 8.015], [9.976, 4.743, 12.402], [8.498, 3.562, 5.7], [2.8, 2.696, 7.638], [2.124, 1.32, 9.878], [1.001, 3.441, 10.764], [5.877, 7.499, 11.541], [9.347, 2.106, 7.676], [7.524, 4.675, 6.428], [10.008, 3.43, 11.44], [7.769, 8.031, 7.757], [3.775, 3.04, 10.829], [6.704, 9.218, 7.787], [0.199, 7.055, 9.025], [8.442, 6.819, 12.268], [3.265, 4.152, 5.553], [8.193, 6.123, 6.044], [9.105, 8.671, 5.517], [2.273, 2.452, 11.042], [5.803, 1.166, 14.828], [9.237, 0.326, 9.79], [5.311, 2.563, 11.184], [9.963, 10.041, 5.83], [0.976, 9.902, 5.31], [5.645, 8.907, 6.602], [2.952, 1.328, 8.502], [5.59, 0.948, 10.995], [2.091, 1.808, 12.488], [7.388, 7.149, 11.041], [4.298, 7.72, 11.128], [9.48, 9.372, 10.512], [6.079, 2.641, 14.254], [9.967, 6.172, 10.187], [2.338, 2.895, 6.081], [5.537, 2.9, 12.725], [3.787, 6.736, 9.95], [7.262, 5.828, 10.124], [3.351, 7.867, 7.677], [0.69, 3.065, 5.949], [9.98, 10.101, 7.452], [4.397, 5.188, 6.192], [5.017, 10.328, 9.968], [5.952, 9.243, 9.214], [5.418, 3.82, 15.16], [5.934, 4.643, 5.988], [2.359, 10.478, 5.926], [3.961, 5.355, 7.76], [3.424, 9.337, 5.504], [2.252, 0.192, 7.558], [2.692, 1.472, 5.331], [4.458, 0.77, 8.766], [8.807, 7.499, 6.65], [10.143, 7.243, 7.514], [4.354, 6.725, 5.577], [0.195, 8.536, 9.748], [8.828, 3.593, 10.32], [6.254, 3.384, 10.15], [9.003, 0.622, 8.234], [7.481, 0.161, 7.804], [1.853, 7.904, 14.486], [3.93, 5.643, 22.241], [5.08, 3.892, 22.666], [8.017, 9.144, 18.372], [5.681, 3.904, 17.143], [2.579, 9.135, 18.629], [-0.045, 10.747, 17.042], [10.33, 3.902, 22.67], [1.385, 10.863, 18.951], [6.875, 5.727, 16.966], [6.875, 3.861, 18.954], [2.638, 3.899, 22.616], [10.419, 3.989, 15.359], [5.401, 5.643, 20.852], [9.144, 1.812, 16.609], [0.095, 0.681, 14.746], [5.4, 9.145, 20.849], [10.327, 10.9, 22.664], [5.269, 11.022, 16.77], [7.885, 10.899, 22.615], [7.927, 9.149, 20.658], [5.401, 2.146, 20.847], [4.167, 2.528, 17.38], [2.635, 10.896, 22.612], [3.356, 7.333, 12.396], [1.512, 5.329, 16.964], [2.679, 2.151, 20.657], [1.846, 3.894, 19.058], [2.678, 9.15, 20.652], [1.164, 2.291, 17.138], [5.077, 10.895, 22.662], [5.075, 7.393, 22.664], [9.885, 2.18, 12.492], [8.182, 5.757, 18.557], [1.266, 10.901, 21.139], [2.643, 2.01, 18.522], [7.928, 5.647, 20.66], [10.326, 7.398, 22.666], [6.276, 9.148, 17.001], [7.884, 7.402, 22.615], [9.113, 7.419, 18.444], [6.519, 3.895, 21.14], [8.024, 1.992, 18.485], [1.269, 3.902, 21.141], [6.759, 10.925, 18.963], [6.664, 7.383, 19.019], [7.93, 2.151, 20.659], [9.292, 10.854, 18.717], [7.887, 3.899, 22.617], [2.603, 5.818, 18.556], [3.928, 9.144, 22.238], [9.178, 9.148, 22.243], [9.439, 2.459, 14.744], [6.515, 7.395, 21.14], [9.181, 5.648, 22.244], [2.634, 7.4, 22.608], [3.933, 2.145, 22.24], [3.909, 7.646, 18.556], [0.648, 0.475, 12.878], [6.516, 10.896, 21.14], [0.15, 9.15, 20.853], [4.38, 5.327, 17.727], [6.659, 2.097, 17.047], [3.86, 10.679, 18.253], [9.486, 4.155, 18.098], [9.182, 2.15, 22.244], [5.437, 7.213, 17.349], [0.151, 2.154, 20.853], [2.679, 5.645, 20.655], [1.264, 7.399, 21.137], [1.663, 9.281, 16.782], [3.861, 10.199, 15.48], [0.15, 5.649, 20.851], [0.431, 3.958, 17.07], [7.675, 2.924, 14.173], [1.451, 7.418, 19.057], [2.878, 4.952, 14.486], [1.892, 9.511, 12.475], [2.927, 8.764, 15.582], [9.078, 9.441, 16.649], [4.085, 7.482, 15.856], [7.585, 9.188, 14.262]]}, "run_times": ["melt and quench of 2 cells with the learned potential PET-MAD, 64 runs (153 atoms): 1,929 to 5,661 s each on 4 vCPUs (AMD EPYC, Intel Xeon).", "r²SCAN relaxation, 128 runs (153 atoms): 96 to 841 s each on 16 vCPUs (AMD EPYC, Intel Xeon).", "HSE06 single point, 4 runs (153 atoms): 446 to 728 s each on 16 vCPUs (AMD EPYC, Intel Xeon)."]}